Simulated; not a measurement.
{"formula": "YSc2Cu2Ga2", "space_group": "R-3m", "property": "electric field gradients and quadrupole couplings", "method": {"name": "r²SCAN", "program": "dft", "known_error": "In our tests on 74 crystals, 83 quadrupole couplings of various elements lay typically 10% from the measured ones, and within 25% four times in five, though small ones can be far off."}, "notes": ["The gradients are for atoms at rest. Vzz is the tensor's principal value of largest size. A coupling is the size of eQVzz/h, for the isotope's tabulated quadrupole moment Q (Stone, IAEA, INDC(NDS)-0833, 2021)."], "caution": "Some of these results are doubtful; see the notes after them.", "structure": {"cell": {"a": 4.276, "c": 25.361}, "sites": [["Y", "3a", 0, 0, 0], ["Sc", "6c", 0, 0, 0.1286], ["Cu", "6c", 0, 0, 0.4113], ["Ga", "6c", 0, 0, 0.2542]], "relaxed_in": "r²SCAN", "starting_structure": "a calculated one from the Alexandria database"}, "values": {"sites": {"Y": {"Vzz_1e21_V_per_m2": -4.66, "asymmetry": 0.0}, "Sc": {"Vzz_1e21_V_per_m2": 1.31, "asymmetry": 0.0, "isotope": "45Sc", "quadrupole_coupling_size_MHz": 6.98, "highest_NQR_line_MHz": 1.5}, "Cu": {"Vzz_1e21_V_per_m2": 5.1, "asymmetry": 0.0, "Vzz_axis": "along c", "isotope": "63Cu", "quadrupole_coupling_size_MHz": 27.1, "highest_NQR_line_MHz": 13.6}, "Ga": {"Vzz_1e21_V_per_m2": 4.07, "asymmetry": 0.0, "isotope": "69Ga", "quadrupole_coupling_size_MHz": 16.8, "highest_NQR_line_MHz": 8.4}}}, "ground_state": {"method": "r²SCAN", "program": "dft", "energy_above_hull_meV_per_atom": 71, "magnetic_order": "none"}, "notes_on_the_results": {"notes": ["By Löwdin's projections, Cu's d orbitals hold 9.68 electrons, and dxy + dx²−y² − (dxz + dyz)/2 − dz² is −0.07, with z along the axis of Vzz. These counts move charge from anions to cations, so they compare only between sites with like neighbours, and to about 0.03 electron. A positive imbalance makes Vzz more positive, but uneven p orbitals, which aren't counted, often outweigh it.", "At Y, Sc and Ga, a coarser mesh of k-points may change the gradient by up to a quarter, or by 0.04 × 10²¹ V/m² where it is small."]}, "run_times": {"this_property": ["r²SCAN single point with electric field gradients (7 atoms, 3,200 k-points): 13 s on 16 vCPUs (AMD EPYC).", "r²SCAN single point with electric field gradients (7 atoms, 1,350 k-points): 20 s on 4 vCPUs (AMD EPYC).", "r²SCAN single point (7 atoms, 722 k-points): 17 s on 4 vCPUs (AMD EPYC).", "Together these used 5.9 vCPU-minutes."]}}